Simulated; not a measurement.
{"formula": "CuSiF6·4H2O", "space_group": "P2_1/c", "property": "surface energy and band edges", "of": {"face": "(0 1 0)", "termination": "H, with H at 0.10 Å and O at 0.65 Å beneath it as cut"}, "method": {"name": "r²SCAN+rVV10 on a slab, with HSE06 for the band edges that are marked so", "program": "dft", "known_error": "Magnets with a gap are untested, and on ten faces of other crystals ionisation energies were on average 0.8 eV too low in r²SCAN and 0.4 eV off in HSE06, and up to 1.7 and 1.1 too low."}, "notes": ["The slab was started in the crystal's magnetic order, and no other was tried at the face.", "The band edges are the crystal's own, and leave out the face's states in the gap.", "Layers, chains or molecules can stay where the learned potential left them, with forces under the limit, so the outer atoms' moves are unsure.", "The moments are sizes, for each element's outermost atoms, however deep those lie. Each is within a sphere whose radius is about 0.4 of its atom's shortest bond, so a change in that bond at the face changes the value by that alone.", "The cut breaks only hydrogen bonds, 11.3 H···F (1.75 to 1.76 Å) per nm², for the two new faces together.", "The slab's atoms weren't shaken in DFT, so any distortion that orders the orbitals at the face may have been missed. In our tests with a U on six faces whose ions have a choice of orbitals, shaking lowered two surface energies, by 12 and 23%.", "The slab is bare and stoichiometric. A learned potential (PET-OMat) chose its cut and starting positions, from which r²SCAN+rVV10 relaxed it, with its middle held. A reconstruction may have been missed.", "The remaining notes are on the crystal's structure and ground state.", "Without a U, the gap in r²SCAN+rVV10 of a compound with moments on an open d shell can be several times too narrow.", "r²SCAN+rVV10 can choose the wrong magnetic order, or give one to a crystal that really has none."], "caution": "Some of these results are doubtful; see the notes after them.", "structure": {"cell": {"a": 5.157, "b": 9.436, "c": 7.16, "beta": 105.68}, "sites": [["Cu", "2a", 0, 0, 0], ["H", "4e", 0.219, 0.1432, 0.7854], ["H", "4e", 0.2168, 0.2329, 0.9666], ["H", "4e", 0.2433, 0.7227, 0.4554], ["H", "4e", 0.2457, 0.6224, 0.2827], ["Si", "2d", 0.5, 0, 0.5], ["O", "4e", 0.1104, 0.1644, 0.8749], ["O", "4e", 0.2577, 0.6233, 0.4213], ["F", "4e", 0.2462, 0.6028, 0.0374], ["F", "4e", 0.2971, 0.0614, 0.2929], ["F", "4e", 0.4025, 0.1369, 0.6223]], "relaxed_in": "r²SCAN+rVV10", "starting_structure": "a measured one, of the deuterated compound, from the Crystallography Open Database", "slab": {"atoms": 120, "thickness_A": 28.3, "surface_cell": {"a": 5.16, "b": 7.16, "gamma": 105.7}}}, "values": {"surface_energy_J_per_m2": 0.31, "ionisation_energy_eV": 6.15, "electron_affinity_eV": 4.17, "ionisation_energy_hse06_eV": 8.03, "electron_affinity_hse06_eV": 2.85, "gap_at_face_eV": 1.58, "empty_surface_states_below_conduction_bottom_eV": 0.4, "tensile_surface_stress_averaged_over_directions_N_per_m": 0.7, "outer_atoms_move_out_from_slab_middle_A": {"H": -0.77}, "moment_within_spheres_of_topmost_atoms_μB": {"Cu": 0.75}, "their_moment_within_spheres_in_the_crystal_μB": {"Cu": 0.75}}, "ground_state": {"method": "r²SCAN+rVV10", "program": "dft", "energy_above_hull_meV_per_atom": 0, "magnetic_order": "ferromagnetic", "kind_of_order_is_decided_in_this_method": false}, "notes_on_the_results": {"notes": ["Relaxing moves H atoms by up to 1.1 Å, so the values are of a face that has rearranged, and may no longer end as it was cut.", "The remaining notes are on the crystal's structure and ground state.", "Its volume ends 5% smaller than in the measured structure from which it began. The calculation leaves out thermal and zero-point expansion.", "The magnetic order is undecided, since the lowest states are too close to rank with confidence."]}, "run_times": {"this_property": ["The learned potential PET-OMat, first guess at the structure, which DFT may not use (40 atoms): 15 s on 4 vCPUs (AMD EPYC).", "The learned potential PET-OMat, screening and relaxations of candidate slabs, 4 runs: from 2.4 min (at most 96 atoms, 1 face) to 20 min (at most 200 atoms, 10 faces) on 16 vCPUs (AMD EPYC), summing to 33 min.", "r²SCAN+rVV10 relaxation in a fixed cell, 6 runs (spin-polarised, cell with vacuum): from 78 s (120 atoms, 8 k-points, 6 steps) to 4.9 min (160 atoms, 4 k-points, 7 steps) on 16 vCPUs, summing to 16 min.", "r²SCAN+rVV10 single point, 13 runs (spin-polarised): from 8 s (40 atoms, 36 k-points) to 2.6 min (160 atoms, 6 k-points, cell with vacuum) on 16 vCPUs, summing to 15 min.", "r²SCAN+rVV10 single point with band energies, 4 runs (spin-polarised): from 18 s (40 atoms, 24 k-points, bands at 1 k-point) to 11 min (240 atoms, 6 k-points, bands at 14 k-points, cell with vacuum) on 16 vCPUs, summing to 20 min.", "HSE06 single point with band energies (40 atoms, 24 k-points, bands at 2 k-points, spin-polarised): 64 s on 16 vCPUs (Intel Xeon).", "HSE06 single point, 3 runs (spin-polarised, cell with vacuum): from 3.1 min (80 atoms, 6 k-points) to 14 min (160 atoms, 4 k-points) on 16 vCPUs (Intel Xeon), summing to 25 min.", "Together these used 29 vCPU-hours.", "These runs were for 3 cuts of its faces together."]}}